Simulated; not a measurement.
{"formula": "SbSe", "space_group": "Imm2", "property": "orbital make-up of the electronic states", "method": {"name": "r²SCAN+rVV10, with Löwdin's projections of the states", "program": "our DFT code", "known_error": "In our tests on 61 crystals, our DFT code and VASP agreed within 0.05 eV on a centre and 1 point on a share nine times in ten, but another choice of orbitals often changes a share by 10 to 60% of itself, and typically moves a centre by 0.1 eV, or by 0.3 for an early metal's d and 0.7 for a metal's p."}, "notes": ["Our DFT code projects the states on free atoms' orbitals, made orthogonal by Löwdin's method, and our own script averages over energy, so counts and shares are approximate.", "A shell's centre is the mean energy of the middle 80% of its filled states, over all its element's atoms, and its marks are the means around their 10% and 90% points. Its count includes its share of the bonds, so a formally empty shell has one too.", "Energies are from the Fermi level, and states are counted down to −17 eV. A shell may have gaps between its marks, so its centre is a mean and needn't be a level. Weight in a distant band can pull a mark far out, and the centre too.", "Densities of states are of both spins, and are converged to about 5%, except beside narrow peaks and in dips. Those at the Fermi level are averaged over about 0.1 eV, so beside a steep edge they take in its tail.", "The rest of the states lies in shells that aren't named, such as most elements' outer s, or in no orbital, as between the atoms.", "These states are calculated without spin–orbit coupling, which would split Sb 5p and Se 4p."], "caution": "The crystal's structure or ground state is in some doubt; see the notes after the results.", "structure": {"cell": {"a": 3.934, "b": 14.348, "c": 4.164}, "sites": [["Sb", "4d", 0, 0.103, 0], ["Se", "4d", 0, 0.3623, 0.0863]], "relaxed_in": "r²SCAN+rVV10", "starting_structure": "a calculated one from the Alexandria database"}, "values": {"filled_shells": {"Sb 5s": {"electrons_per_atom": 1.8, "centre_eV": -9.01, "lower_mark_eV": -12.7, "upper_mark_eV": -2.9}, "Sb 5p": {"electrons_per_atom": 2.8, "centre_eV": null, "lower_mark_eV": null, "upper_mark_eV": -1.0}, "Se 4p": {"electrons_per_atom": 4.4, "centre_eV": -3.23, "lower_mark_eV": -6.7, "upper_mark_eV": -1.2}}, "states_at_the_fermi_level_per_eV_per_atom": 0.035, "mean_states_per_eV_per_atom_in_ranges_from_the_fermi_level": {"−1.5 to 0 eV": 0.45, "−0.3 to 0 eV": 0.066, "0 to 0.3 eV": 0.045, "0 to 1.5 eV": 0.27}, "shares_at_the_fermi_level_percent": {"Sb 5p": 48, "Se 4p": 37, "Sb 5s": 5, "the rest": 9}, "states_at_the_fermi_level_per_eV_per_atom_of_its_element": {"Sb 5s": 0.004, "Sb 5p": 0.033, "Se 4p": 0.026}}, "ground_state": {"method": "r²SCAN+rVV10", "program": "our DFT code", "energy_above_hull_meV_per_atom": 93, "magnetic_order": "none"}, "notes_on_the_results": {"notes": ["Part of Sb 5p lies far down, among the s bands, which pull its lower mark down to −9.8 eV, and can pull its centre too, which comes out at −3.71 eV, so neither is given as a value.", "Within 1.5 eV of the Fermi level the density of states, per eV and atom and averaged over about 0.1 eV, is highest (0.85) at −1.15 eV. Within 1.5 eV of the Fermi level it is lowest (0.020) at +0.05 eV.", "The remaining notes are on the crystal's structure and ground state.", "Another structure of this formula, one built by analogy with a form of BiSe, in space group P-3m1, whose strongest bonds, judged by their lengths, form layers, lies 71 meV per atom below the crystal.", "The ground state's bands, in r²SCAN+rVV10, touch or overlap only slightly, and that functional can close a real gap."]}, "run_times": {"this_property": ["Our DFT code, r²SCAN+rVV10 single point with density of states (4 atoms, 9×9×9 k-mesh, 17×17×17 k-mesh for the density of states): 36 s on 16 vCPUs (AMD EPYC)."]}}